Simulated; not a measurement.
{"formula": "Sn2TeS3", "space_group": "C2/m", "property": "electric field gradients and quadrupole couplings", "method": {"name": "r²SCAN+rVV10", "program": "dft", "known_error": "In our tests on 74 crystals, 83 quadrupole couplings of various elements lay typically 10% from the measured ones, and within 25% four times in five, though small ones can be far off."}, "notes": ["The gradients are for atoms at rest. Vzz is the tensor's principal value of largest size. A coupling is the size of eQVzz/h, for the isotope's tabulated quadrupole moment Q (Stone, IAEA, INDC(NDS)-0833, 2021). A site's number counts its element's sites in the structure's order.", "Spin–orbit coupling is left out, which can move the gradients at and beside Sn and Te. In our tests it moved some heavy elements' by next to nothing, and Bi's in Bi₂Se₃ by over half.", "The remaining notes are on the crystal's structure and ground state.", "Without spin–orbit coupling, a narrow gap in r²SCAN+rVV10 of a compound of Sb, Te, Hg or Tl can be too wide as well as too narrow."], "caution": "Some of these results are doubtful; see the notes after them.", "values": {"sites": {"Sn1": {"Vzz_1e21_V_per_m2": 3.22, "asymmetry": 0.16}, "Sn2": {"Vzz_1e21_V_per_m2": -2.59, "asymmetry": 0.97}, "Te": {"Vzz_1e21_V_per_m2": -3.56, "asymmetry": 0.41}, "S1": {"Vzz_1e21_V_per_m2": -5.5, "asymmetry": 0.31, "Vzz_axis": "along a", "isotope": "33S", "quadrupole_coupling_size_MHz": 9.24, "highest_NQR_line_MHz": 4.69}, "S2": {"Vzz_1e21_V_per_m2": -5.23, "asymmetry": 0.37, "Vzz_axis": "along a", "isotope": "33S", "quadrupole_coupling_size_MHz": 8.77, "highest_NQR_line_MHz": 4.48}}}, "structure": {"cell": {"a": 12.514, "b": 7.539, "c": 9.026, "beta": 133.59}, "sites": [["Sn", "4g", 0, 0.2456, 0], ["Sn", "4i", 0.2509, 0, 0.4963], ["Te", "4i", 0.4339, 0, 0.1658], ["S", "4i", 0.0287, 0, 0.8306], ["S", "8j", 0.2196, 0.2469, 0.6673]], "relaxed_in": "r²SCAN+rVV10", "starting_structure": "a calculated one from the Open Quantum Materials Database"}, "ground_state": {"method": "r²SCAN+rVV10", "program": "dft", "energy_above_hull_meV_per_atom": 40, "magnetic_order": "none"}, "notes_on_the_results": {"notes": ["By Löwdin's projections, S1's p orbital along the axis of Vzz holds 1.65 electrons, and the two across it 1.46 each on average; S2's p orbital along the axis of Vzz holds 1.64 electrons, and the two across it 1.47 each on average. These counts move charge from anions to cations, so they compare only between sites with like neighbours, and to about 0.03 electron. In our tests an imbalance of under 0.2 electron followed the gradient poorly.", "Where the asymmetry is near 1, Vzz's sign and axis say little.", "The remaining notes are on the crystal's structure and ground state.", "The crystal's relaxation moved far from the starting structure.", "The crystal's relaxation began in space group P-1 with 12 atoms in the primitive cell, and ended within 0.03 Å of the higher symmetry of space group C2/m."]}, "run_times": {"this_property": ["r²SCAN+rVV10 single point with electric field gradients (12 atoms, 5×5×5 k-mesh): 11 s on 16 vCPUs (AMD EPYC).", "r²SCAN+rVV10 single point (12 atoms, 5×5×5 k-mesh): 17 s on 16 vCPUs (AMD EPYC).", "Together these used 7.5 vCPU-minutes."]}}